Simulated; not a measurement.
{"formula": "Yb2AmTaO6", "space_group": "P2_1/c", "property": "band gap", "method": {"name": "HSE06, without phonons or spin–orbit coupling", "program": "our DFT code", "known_error": "We have no test on such magnets, and in our tests on four magnetic dioxides of actinides HSE06 missed the measured gap by 0.3 eV on average."}, "notes": ["The least direct gap is taken within one spin.", "With americium this gap may depend on the code: in our one test, of its diiodide, VASP's was 0.4 eV narrower than our DFT code's.", "HSE06 with spin–orbit coupling isn't set up here for magnets.", "Spin–orbit coupling, which is left out, splits a partly filled f shell, and may change this gap markedly.", "Coordinates of k are in the reciprocal axes of the conventional cell.", "The remaining notes are on the crystal's structure and ground state.", "Nearly all the compounds of Am from which the hull is built are copies of like elements' compounds, so a missing competing phase is likelier than usual.", "r²SCAN binds trivalent Yb too weakly, by about 0.6 eV for each Yb atom beyond its usual error, and divalent YbCl₂ by 0.4, in our tests against measurement. It also puts Yb's filled 4f levels too high, which narrows the gap of a compound of divalent Yb or closes it.", "A partly filled 5f shell has several states in r²SCAN, and a calculation can end in one that is up to 0.1 eV per atom above the lowest, with another gap and another ranking of the magnetic orders. In our tests against measurement, r²SCAN bound trivalent americium too weakly, by about 0.8 eV for each Am atom, and tetravalent by 0.4. So it can make americium divalent where it really isn't.", "The ground state's moments on americium are the spins alone, without the orbital moments that spin–orbit coupling brings. In trivalent americium, the usual kind, the orbital moment cancels the spin, so americium may really have no moment.", "r²SCAN puts the filled 5f levels of americium too high and the empty ones too low, which can close a gap, and then makes its magnetic order unreliable.", "r²SCAN can give a metal moments that are too large, or that the real one lacks, and can choose the wrong order."], "caution": "The crystal's structure or ground state is in some doubt; see the notes after the results.", "structure": {"cell": {"a": 5.597, "b": 5.971, "c": 10.015, "beta": 124.95}, "sites": [["Yb", "4e", 0.2424, 0.0491, 0.7311], ["Am", "2a", 0, 0, 0], ["Ta", "2d", 0.5, 0, 0.5], ["O", "4e", 0.1482, 0.0877, 0.2791], ["O", "4e", 0.2409, 0.6636, 0.0416], ["O", "4e", 0.437, 0.2255, 0.0951]], "relaxed_in": "r²SCAN", "starting_structure": "a guess, made by putting other elements into another crystal's structure, with its cell estimated from like compounds, by learned potentials and a fit to DFT's volumes"}, "values": {"band_gap_eV": 0.65, "gap_type": "indirect, but nearly direct", "valence_top_at": "zone-boundary point k = (0, 0, 0.5)", "conduction_bottom_at": "zone-boundary point k = (0.5, 0, −1)", "least_direct_gap_eV": 0.67, "least_direct_gap_at": "zone-boundary point k = (0.5, 0, −1)", "band_gap_with_spin_orbit_eV": null}, "ground_state": {"method": "r²SCAN", "program": "our DFT code", "energy_above_hull_meV_per_atom": 90, "band_gap_eV": 0.0, "band_gap_with_spin_orbit_eV": 0.0, "magnetic_order": "ferromagnetic"}, "notes_on_the_results": {"notes": ["Both edges belong to the majority spin.", "The structure was relaxed as a metal's, since r²SCAN leaves it no gap.", "The remaining notes are on the crystal's structure and ground state.", "Another structure of this formula, one built by analogy with a form of Ca₂NdTaO₆, in space group Pc, lies 71 meV per atom below the crystal.", "With an open 4f shell on Yb, the crystal may really have a gap: in our tests r²SCAN left none in NaYbS₂, to which HSE06 gave 2.2 eV.", "Spin–orbit coupling takes the ground state's density of states at the Fermi level from 0.86 to 1.18 per eV per atom. So large a change may come from a sharp peak, and is then unreliable."]}, "run_times": {"this_property": ["Our DFT code, HSE06 single point with band energies, 3 runs (20 atoms, 60 k-points, spin-polarised): from 14 min (bands at 5 k-points) to 37 min (bands at 14 k-points) on 16 vCPUs, summing to 83 min.", "Our DFT code, PBEsol+U single point, 2 runs (20 atoms, 12 k-points, spin-polarised): 62 to 75 s each on 4 vCPUs (Intel Xeon).", "Our DFT code, PBEsol+U search for the lowest filling of the orbitals (20 atoms, 12 k-points, spin-polarised, light settings): 5.3 min on 4 vCPUs (Intel Xeon).", "Together these used 23 vCPU-hours."]}}